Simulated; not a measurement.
{"formula": "Sr3Ni2O6", "space_group": "R-3c", "property": "pair of antisites", "of": {"defect": "Ni and Sr on each other's sites", "charge": 0}, "method": {"name": "r²SCAN+U (U = 2.4 eV on Ni) supercell, relaxed in a fixed cell", "program": "dft", "known_error": "It wasn't checked against measurement; in our tests larger cells changed it by up to 0.52 eV, and may change it by more where the two atoms aren't neighbours or leave their sites."}, "notes": ["Two nearby atoms of unlike elements, from among Ni and Sr, were exchanged in a ferromagnetic supercell of 88 atoms that repeats every 10.8 Å, and all atoms were relaxed in the fixed cell.", "Only the neutral defect was calculated, though in a crystal with a gap a charged one may cost less.", "An element's sites are numbered in the order in which the structure lists them.", "The remaining notes are on the crystal's structure and ground state.", "In our tests on oxides of divalent Mn or Ni, the gap in r²SCAN with a U was mostly too narrow, by up to 1.8 eV.", "r²SCAN+U can choose the wrong magnetic order, or give one to a crystal that really has none."], "caution": "Some of these results are doubtful; see the notes after them.", "structure": {"cell": {"a": 9.486, "c": 10.777}, "sites": [["Sr", "18e", 0.3662, 0, 0.25], ["Ni", "6a", 0, 0, 0.25], ["Ni", "6b", 0, 0, 0], ["O", "36f", 0.0251, 0.1691, 0.3917]], "relaxed_in": "r²SCAN+U (U = 2.4 eV on Ni)", "starting_structure": "a guess, made by putting other elements into another crystal's structure, and relaxing or resizing it with learned potentials"}, "values": {"energy_to_exchange_two_nearby_atoms_eV": 3.07}, "ground_state": {"method": "r²SCAN+U", "program": "dft", "energy_above_hull_meV_per_atom": 0, "magnetic_order": "ferromagnetic", "kind_of_order_is_decided_in_this_method": false}, "notes_on_the_results": {"notes": ["The cheapest pair is Ni1–Sr (3.51 Å), whose exchange takes 3.07 eV.", "The mean distance to the atoms that were nearest to each site goes from 2.14 to 2.34 Å with Sr on Ni1's site (6 O) and from 2.58 to 2.50 Å with Ni on Sr's site (8 O, which end at 2.03 to 3.20 Å). Those atoms are each site's nearest before the swap, and needn't be so afterwards. The distances that shorten by 0.4 Å or more, to under 3.6 Å, are 1 Ni–Sr from 3.51 to 2.99 Å, 1 Ni–Sr from 3.51 to 3.11 Å, 2 Ni–O from 2.57 to 2.04 Å, 2 Ni–O from 2.70 to 2.11 Å, 1 Ni–Ni from 3.15 to 2.72 Å and 1 O–O from 3.72 to 3.25 Å. One Ni atom moves by 0.7 Å.", "The exchanged atoms' moments: Ni +1.6 μB, against +1.7 on its own site. Each is counted in a sphere whose size follows the atom's shortest bond, so part of a change can come from that. The crystal's gap in r²SCAN+U is 1.73 eV, and the swap leaves no level deep in it, and no free electrons or holes. Its filled levels lie up to about 0.2 eV above the valence band.", "With a U, electrons can settle in several states. Those beside the swap weren't fully searched, and no start moved an electron between atoms, so a lower state may have been missed.", "A learned potential (PET-OMat) gave DFT its first guesses. It also pushed the atoms around this pair to look for other minima, and the lowest that it reached in that way led DFT to the form that counts. Also relaxed: Ni1–Sr (3.47 Å) from a pushed guess, 0.03 eV higher; Ni1–Sr (3.51 Å) from its first guess, 0.17 eV higher; Ni1–Sr (3.47 Å) from its first guess, 0.41 eV higher. A further pair was relaxed only with that potential, which puts Ni2–Sr (3.15 Å) higher, though it can misrank them.", "The remaining notes are on the crystal's structure and ground state.", "The magnetic order is undecided, since the lowest states are too close to rank with confidence.", "The gap depends on the order: in r²SCAN+U and on the same k-points, another state, with opposed spins and no net moment, has a gap that is 0.06 eV wider."]}, "run_times": {"this_property": ["The learned potential PET-OMat, relaxations of a supercell with an antisite pair (88 atoms, 3 defect positions): 63 s on 16 vCPUs (AMD EPYC).", "r²SCAN+U relaxation in a fixed cell, 6 runs (88 atoms, 4 k-points, spin-polarised): from 55 s (2 steps) to 1.9 min (9 steps) on 16 vCPUs (AMD EPYC), summing to 7.7 min.", "r²SCAN+U single point, 7 runs (spin-polarised): from 9 s (22 atoms, 108 k-points) to 5.3 min (88 atoms, 3×3×3 k-mesh) on 16 vCPUs (AMD EPYC), summing to 12 min.", "r²SCAN+U single point (22 atoms, 16 k-points, spin-polarised): 14 s on 4 vCPUs (AMD EPYC).", "Together these used 5.4 vCPU-hours.", "Its runs, timed or not, include those on the perfect crystal."]}}